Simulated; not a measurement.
{"formula": "CsSn2(AsO4)3", "space_group": "R-3c", "property": "Mössbauer parameters", "of": {"nucleus": "119Sn"}, "method": {"name": "r²SCAN", "program": "dft", "known_error": "In our tests its isomer shifts missed 27 measured ones by 0.12 mm/s on average, and its splittings were typically a quarter off, and too large for tin(II)."}, "notes": ["The parameters are for atoms at rest. Velocities are for the γ ray of 23.87 keV. The splitting has the sign of eQVzz, for the excited level's tabulated quadrupole moment Q of −132 mb (Stone, IAEA, INDC(NDS)-0833, 2021).", "The isomer shift is against CaSnO₃ or SnO₂, from the density at the nucleus by a straight line that is fitted to the measured shifts of 27 sites. How well it ranks similar crystals hasn't been tested.", "Spin–orbit coupling is left out, which can move the gradients at and beside Sn. In our tests it moved some heavy elements' by next to nothing, and Bi's in Bi₂Se₃ by over half.", "The remaining notes are on the crystal's structure and ground state.", "The gap in r²SCAN is typically 20 to 30% too narrow, by our tests."], "structure": {"cell": {"a": 8.7, "c": 25.483}, "sites": [["Cs", "6b", 0, 0, 0], ["Sn", "12c", 0, 0, 0.153], ["As", "18e", 0.2766, 0, 0.25], ["O", "36f", 0.0355, 0.1967, 0.8974], ["O", "36f", 0.0856, 0.2199, 0.1991]], "relaxed_in": "r²SCAN", "starting_structure": "a calculated one from the Materials Cloud three-dimensional crystals database, as copied in the data set Massive Atomic Diversity"}, "values": {"sites": {"Sn": {"isomer_shift_mm_per_s": -0.22, "quadrupole_splitting_mm_per_s": 0.17, "Vzz_1e21_V_per_m2": -2.02, "asymmetry": 0, "Vzz_axis": "along c"}}}, "ground_state": {"method": "r²SCAN", "program": "dft", "energy_above_hull_meV_per_atom": 0, "magnetic_order": "none"}, "notes_on_the_results": {"notes": ["By Löwdin's projections, Sn's valence shell holds 0.75 s and 1.39 p electrons, of which the p orbital along the axis of Vzz holds 0.47 electrons, and the two across it 0.46 each on average. These counts move charge from anions to cations, so they compare only between sites with like neighbours, and to about 0.03 electron. In our tests an imbalance of under 0.2 electron followed the gradient poorly. In a few test crystals an s electron was worth about +3.6 mm/s of shift, and a p electron −0.4."]}, "run_times": {"this_property": ["r²SCAN single point with electric field gradients (36 atoms, 108 k-points): 17 s on 16 vCPUs (AMD EPYC).", "r²SCAN single point (36 atoms, 108 k-points): 21 s on 16 vCPUs (AMD EPYC).", "Together these used 10 vCPU-minutes."]}}